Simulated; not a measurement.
{"guest": "Br", "face": "Ta(110)", "about": "Br in place of Ta, from the face inwards. That bears on whether it gathers at the face of a growing film of Ta, or is buried in it.", "method": "Plane-wave PAW DFT in VASP 6.6.1, with its usual datasets at 450 eV. rev-vdW-DF2 made the structures, from the proposals of the learned potential PET-MAD. RPBE, BEEF-vdW and r²SCAN+rVV10 are single points on those, with all lengths scaled to each one's own lattice. The face is an ideal one, in a small cell with no other defect, and energies are electronic unless they say otherwise. The slab is Ta48, 11.6 Å thick with its lowest 16 atoms held, in a cell of 0.62 nm² by 25.2 Å. Its k-mesh is 3×3 for structures and 4×4 shifted for energies, which are extrapolated from a Gaussian smearing of 0.2 eV, and have a dipole correction. The slab's runs have no spin, and each state was tested for a magnet from one start in rev-vdW-DF2. Against rev-vdW-DF2's, lengths are +1.2% in RPBE, +0.7% in BEEF-vdW, +0.1% in r²SCAN+rVV10. The guest is counted from HBr less ½ H2, in the gas, and the atom that it replaces from solid Ta.", "search": "One Ta atom was replaced in each of 3 of its planes. At each site, PET-MAD relaxed 32 starts up to 1.5 Å off the site, and DFT the lowest one or two that stayed within 2.4 Å of it and left the other atoms on theirs. Any structure in which whole planes of the film had slid was set aside, even if lower, since these values are for the unfaulted film. The guest may be lower between the atoms, on top of the face, or where a neighbour has filled the site, none of which is sought here, and nor is any barrier.", "known_errors": ["Our check against measurements, mostly quoted ones, had only lone atoms in pure metals, with no halogen and only two on a lattice site. It added the interstitials' zero-point energies. For the deepest H's energy against the enthalpy of solution in the bulk, in 14 cases (H), rev-vdW-DF2 was off by a mean 0.11 eV (24% of their mean size), and by 21% in the changes between them, which met our mark. The first figure is 42% in RPBE, 52% in BEEF-vdW and 23% in r²SCAN+rVV10. For the face's state against the deepest, beside the enthalpy of segregation, in 15 cases (C, S, Si and H), rev-vdW-DF2 was off by a mean 0.29 eV (23% of their mean size), and by 56% in the changes between them, which missed our mark. The first figure is 25% in RPBE, 25% in BEEF-vdW and 30% in r²SCAN+rVV10. Those on a lattice site were off by 0.70 eV (50%) and 0.75 eV (79%), against measurements that we had marked beforehand as weak.", "In random samples, the differences between a case's states and tops moved by a mean 0.01 eV (1% of their mean size) and at most 0.10 eV, in 174 cases, with two more k-points each way in rev-vdW-DF2. Lone atoms' formation energies then moved by a mean 0.01 eV (1% of their mean size) and at most 0.14 eV, in 171 cases. The Bader charges' grid wasn't tested.", "Our DFT code, a second code with its own datasets, differed on the energies between states and tops by a mean 0.02 eV (1% of their mean size) and at most 0.14 eV, in 122 cases, and in r²SCAN+rVV10 by a mean 0.02 eV (1% of their mean size) and at most 0.15 eV, in 122 cases. It didn't repeat the formation energies.", "On lattice sites, a larger slab moved those differences in rev-vdW-DF2 by a mean 0.11 eV (13% of their mean size) and at most 0.53 eV, in 18 cases, and the formation energies by a mean 0.09 eV (5% of their mean size) and at most 0.59 eV, in 20 cases.", "Between the atoms, a larger slab moved those differences in rev-vdW-DF2 by a mean 0.08 eV (4% of their mean size) and at most 0.37 eV, in 9 cases, and the formation energies by a mean 0.05 eV (4% of their mean size) and at most 0.20 eV, in 9 cases.", "With three times the starts, on the same potential, 1 of 119 states and 1 of 15 tops were new or over 0.05 eV lower."], "sites": [{"site_under_the_outermost_atoms_Å": 0.0, "the_guest_lies": "beside or over the vacancy, rather than in it", "formation_energy_eV": {"rev-vdW-DF2": -1.45, "RPBE": -1.04, "BEEF-vdW": -1.32, "r²SCAN+rVV10": -1.57, "range": "0.53 eV, 39% of their mean size", "signs": "agree"}, "energy_over_that_at_4.6_Å_eV": {"rev-vdW-DF2": -3.57, "RPBE": -3.91, "BEEF-vdW": -3.92, "r²SCAN+rVV10": -3.99, "range": "0.42 eV, 11% of their mean size", "signs": "agree"}, "in_rev-vdW-DF2": {"move_off_the_site_Å": 2.12, "height_over_the_clean_face's_outermost_atoms_Å": 1.65, "nearest_neighbours_Å": {"Ta": [2.67, 2.89, 2.89]}, "bader_charge_e": -0.64, "largest_move_of_a_film_atom_Å": 0.19, "it_and_its_neighbours_Å": "Br 0.00 0.00 1.65; Ta -1.73 1.23 0.03; Ta -1.56 -1.71 -0.07; Ta 1.09 2.05 -0.07"}}, {"site_under_the_outermost_atoms_Å": 2.2, "the_guest_lies": "in the site", "formation_energy_eV": {"rev-vdW-DF2": 2.58, "RPBE": 3.27, "BEEF-vdW": 3.01, "r²SCAN+rVV10": 2.81, "range": "0.69 eV, 24% of their mean size", "signs": "agree"}, "energy_over_that_at_4.6_Å_eV": {"rev-vdW-DF2": 0.46, "RPBE": 0.4, "BEEF-vdW": 0.41, "r²SCAN+rVV10": 0.39, "range": "0.07 eV, 17% of their mean size", "signs": "agree"}, "in_rev-vdW-DF2": {"move_off_the_site_Å": 0.46, "height_over_the_clean_face's_outermost_atoms_Å": -2.7, "nearest_neighbours_Å": {"Ta": [2.62, 2.62, 2.89, 2.89, 2.92, 2.92, 2.99, 3.03, 3.09, 3.11]}, "bader_charge_e": -0.78, "largest_move_of_a_film_atom_Å": 0.14, "it_and_its_neighbours_Å": "Br 0.00 0.00 -2.70; Ta 1.43 -0.99 -4.66; Ta -1.41 1.02 -4.66; Ta 0.03 -2.83 -2.16; Ta -2.68 -0.92 -2.16; Ta 2.70 0.96 -2.15; Ta 0.00 2.87 -2.15; Ta -1.34 -1.90 -4.58; Ta 1.37 1.94 -4.58; Ta -1.35 0.99 -0.10; Ta 1.39 -0.95 -0.09"}}, {"site_under_the_outermost_atoms_Å": 4.6, "the_guest_lies": "in the site", "formation_energy_eV": {"rev-vdW-DF2": 2.12, "RPBE": 2.87, "BEEF-vdW": 2.6, "r²SCAN+rVV10": 2.42, "range": "0.75 eV, 30% of their mean size", "signs": "agree"}, "in_rev-vdW-DF2": {"move_off_the_site_Å": 0.32, "height_over_the_clean_face's_outermost_atoms_Å": -4.87, "nearest_neighbours_Å": {"Ta": [2.7, 2.71, 2.82, 2.83, 2.96, 2.98, 3.05, 3.14, 3.16, 3.22]}, "bader_charge_e": -0.77, "largest_move_of_a_film_atom_Å": 0.09, "it_and_its_neighbours_Å": "Br 0.00 0.00 -4.87; Ta -1.32 1.07 -6.97; Ta 1.47 -0.90 -6.97; Ta -2.65 -0.88 -4.53; Ta 0.09 -2.81 -4.53; Ta 0.08 2.94 -4.53; Ta 2.77 1.03 -4.53; Ta -1.29 -1.84 -6.93; Ta -1.27 1.04 -2.19; Ta 1.43 -0.87 -2.19; Ta 1.44 2.01 -6.94"}}], "run_times": ["rev-vdW-DF2 single points on a crystal at several volumes in VASP (1 atoms): 398 s on 16 vCPUs (AMD EPYC).", "RPBE single points on a crystal at several volumes in VASP (1 atoms): 25 s on 16 vCPUs (AMD EPYC).", "BEEF-vdW single points on a crystal at several volumes in VASP (1 atoms): 386 s on 16 vCPUs (AMD EPYC).", "r²SCAN+rVV10 single points on a crystal at several volumes in VASP (1 atoms): 97 s on 16 vCPUs (AMD EPYC).", "a search with the learned potential PET-MAD, 4 runs (48 atoms): 24 to 51 s each on 16 vCPUs (AMD EPYC, Intel Xeon).", "rev-vdW-DF2 relaxation of a slab in VASP, with the learned potential PET-MAD choosing the steps, 6 runs (48 atoms): 500 to 903 s each on 16 vCPUs (AMD EPYC).", "rev-vdW-DF2 single point on a slab in VASP, with Bader's charges by critic2, 4 runs (48 atoms): 420 to 567 s each on 16 vCPUs (AMD EPYC, Intel Xeon).", "RPBE, BEEF-vdW and r²SCAN+rVV10 single points on a slab in VASP, 4 runs (48 atoms): 1,770 to 3,038 s each on 16 vCPUs (AMD EPYC, Intel Xeon).", "rev-vdW-DF2 test for spin in VASP, 4 runs (48 atoms): 1,242 to 6,448 s each on 16 vCPUs (AMD EPYC, Intel Xeon).", "rev-vdW-DF2 relaxation of a molecule, and its single points in four functionals, in VASP, 2 runs (2 atoms): 132 to 145 s each on 16 vCPUs (AMD EPYC)."]}